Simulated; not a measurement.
{"series": "Decomposition of AlCp(L)2 in the gas", "what_changes": "the ligand L", "about": "These values are gathered from the members' own records, and the series may have further members that aren't given here. A pair of members is compared in the methods that have both. The methods disagree on it if two put it in opposite orders, each by more than any stated margin, and it's otherwise too close to tell if one is within that margin. Signs are counted likewise. A percentage is null where the mean size is within the margin. Agreement between methods doesn't show that they're right.", "quantities": [{"quantity": "log10 of the forward rate per second of the first step of decomposition, or of a ceiling on it, at 300 °C", "methods_and_checks": ["Single points in Gaussian bases in the DFT code, on PBE0-D3(BJ) structures, for the single steps that a search with the learned potential OrbMol-v2 found likeliest. Saddles have transition-state theory's rates, and bonds that break without one a ceiling, from rejoining at every collision. The rates are for 10 Pa of the vapour in 100 Pa of N2, and are forward ones alone, so less is lost where the products rejoin. Surfaces, chains and routes of several steps aren't counted, and can be far faster. Against 5 measured rates of silanes' and aluminium alkyls' eliminations at high pressure, the rates were off by a mean factor of 18.1 in ωB97M-V, 19.8 in PBE0-D3(BJ) and 86.0 in r²SCAN-D4. As free-energy barriers, in ωB97M-V, 8 differences between them of over 0.2 eV (0.68 on average) were 29% off, and 100% had the right sign. So ωB97M-V missed our pass mark (tenfold, with differences under 50% off and 85% right in sign). No transition metal's rate was checked, nor the slowing at low pressure."], "members": [{"member": "Al(C2H5)2Cp", "note": "In ωB97M-V at 300 °C the fastest is Al(C2H5)2Cp → AlH(C2H5)Cp + C2H4, which has the rate of its saddle. It's for single molecules, with no oligomer counted.", "ωB97M-V": -2.2, "PBE0-D3(BJ)": -1.5, "r²SCAN-D4": -0.4, "ωB97M(2)": -2.5, "CCSD(T)": -2.2}, {"member": "Al(CH3)2Cp", "note": "In ωB97M-V at 300 °C the fastest is Al(CH3)2Cp → Al(CH3)2 + Cp, which has only a ceiling. It's for single molecules, with no oligomer counted.", "ωB97M-V": -11.8, "PBE0-D3(BJ)": -9.8, "r²SCAN-D4": -8.8, "ωB97M(2)": -11.4, "CCSD(T)": -10.6}, {"member": "Al(CH3CH(CH2)CH3)2Cp", "note": "In ωB97M-V at 300 °C the fastest is Al(CH3CH(CH2)CH3)2Cp → AlH(CH3CH(CH2)CH3)Cp + CH3C(CH2)CH3, which has the rate of its saddle. It's for single molecules, with no oligomer counted.", "ωB97M-V": 0.4, "PBE0-D3(BJ)": 1.3, "r²SCAN-D4": 2.4, "ωB97M(2)": 0.3, "CCSD(T)": 0.4}, {"member": "Al(N(CH3)2)2Cp", "note": "In ωB97M-V at 300 °C the fastest is Al(N(CH3)2)2Cp → AlH(N(CH3)2)Cp + CH3NCH2, which has the rate of its saddle. It's for single molecules, with no oligomer counted.", "ωB97M-V": -3.3, "PBE0-D3(BJ)": -2.6, "r²SCAN-D4": -1.6, "ωB97M(2)": -3.4, "CCSD(T)": -3.2}, {"member": "AlCpCl2", "note": "In ωB97M-V at 300 °C the fastest is AlCpCl2 → AlCl2 + Cp, which has only a ceiling. It's for single molecules, with no oligomer counted.", "ωB97M-V": -12.4, "PBE0-D3(BJ)": -10.9, "r²SCAN-D4": -9.9, "ωB97M(2)": -11.9, "CCSD(T)": -11.2}, {"member": "AlCpI2", "note": "In ωB97M-V at 300 °C the fastest is AlCpI2 → AlI2 + Cp, which has only a ceiling. It's for single molecules, with no oligomer counted. Its own record has doubts.", "ωB97M-V": -10.3, "PBE0-D3(BJ)": -9.1, "r²SCAN-D4": -7.7, "ωB97M(2)": -10.3, "CCSD(T)": -9.7}, {"member": "AlH2Cp", "note": "In ωB97M-V at 300 °C the fastest is AlH2Cp → AlH + CpH, which has only a ceiling. It's for single molecules, with no oligomer counted.", "ωB97M-V": -7.1, "PBE0-D3(BJ)": -5.6, "r²SCAN-D4": -5.4, "ωB97M(2)": -7.0, "CCSD(T)": -6.6}], "agreement": {"margin": 0.5, "all methods": {"on_each_member's_sign": {"agree": 5, "disagree": 0, "too_close_to_tell": 2}, "on_each_pair's_order": {"agree": 20, "disagree": 0, "too_close_to_tell": 1}}, "PBE0-D3(BJ) against ωB97M-V": {"on_each_member's_sign": {"agree": 6, "disagree": 0, "too_close_to_tell": 1}, "on_each_pair's_order": {"agree": 21, "disagree": 0}, "mean_difference": 1.21, "mean_absolute_difference_as_percent_of_the_mean_size": 17.9, "mean_absolute_difference_in_changes_between_members_as_percent_of_their_mean_size": 9.4}, "r²SCAN-D4 against ωB97M-V": {"on_each_member's_sign": {"agree": 5, "disagree": 0, "too_close_to_tell": 2}, "on_each_pair's_order": {"agree": 21, "disagree": 0}, "mean_difference": 2.19, "mean_absolute_difference_as_percent_of_the_mean_size": 32.2, "mean_absolute_difference_in_changes_between_members_as_percent_of_their_mean_size": 9.9}, "ωB97M(2) against ωB97M-V": {"on_each_member's_sign": {"agree": 6, "disagree": 0, "too_close_to_tell": 1}, "on_each_pair's_order": {"agree": 20, "disagree": 0, "too_close_to_tell": 1}, "mean_difference": 0.0714, "mean_absolute_difference_as_percent_of_the_mean_size": 3.2, "mean_absolute_difference_in_changes_between_members_as_percent_of_their_mean_size": 5.6}, "CCSD(T) against ωB97M-V": {"on_each_member's_sign": {"agree": 6, "disagree": 0, "too_close_to_tell": 1}, "on_each_pair's_order": {"agree": 21, "disagree": 0}, "mean_difference": 0.514, "mean_absolute_difference_as_percent_of_the_mean_size": 7.6, "mean_absolute_difference_in_changes_between_members_as_percent_of_their_mean_size": 10.1}}}]}